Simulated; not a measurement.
{"subject": "Diffusion of one Co adatom on one layer of pseudomorphic Ir on Cu(111)", "series": ["Adatoms on one layer of pseudomorphic Ir on Cu(111), in which the adatom changes", "Co adatoms on Cu(111), with a pseudomorphic cap beneath them, in which the cap changes"], "substrate": "The cell has Cu₄₈Ir₁₆ and one adatom, in 10.07 × 10.07 Å at 60°, and is 21.7 Å high. It was cut from the fcc crystal (a = 3.561 Å in r²SCAN+rVV10), with close-packed rows along x, and its lowest 32 atoms are held. The added element's arrangement is a chosen model, begun on the sites that continue the metal's own stacking, and wasn't compared with others, such as mixed, clustered or misfitted ones. The clean slab was relaxed in each semilocal method, also from one random shake, which found nothing lower by over 0.02 eV. The lowest site's slab was also relaxed without its adatom. That found nothing lower in PBEsol and RPBE. It ended under that clean slab, by 0.23 eV in r²SCAN+rVV10 (with atoms moved by up to 0.8 Å). So there adsorption energies count from that reconstructed layer, which this cell's size may select, and whose arrangement the site may or may not share. The clean surface's other values, the changes from it and the names of places are of the first structure. No other reconstruction was tried, whatever the real face does.", "method": {"r²SCAN+rVV10": "Plane-wave PAW in the DFT code, with a cutoff of 570 eV (the middle of a smooth one), 3 × 3 k-points centred on Γ, Gaussian smearing of 0.15 eV extrapolated to zero, and a dipole correction. Spin is collinear, with a free moment. Each site and saddle is converged to 0.03 eV/Å on DFT's own forces, and each saddle's DFT curvature along its path is negative or nearly zero, unless a doubt says otherwise. Forces had an SCF tolerance of 1e-6 eV an atom, which is looser than the default. Each energy had the default, and the program's search for lower electronic states.", "PBEsol": "Converged in the same way at its own lattice constant (+0.1%), with a cutoff of 420 eV. r²SCAN+rVV10's points didn't give its barriers, so it had a search of its own, from those paths.", "RPBE": "Converged in the same way at its own lattice constant (+3.2%), with a cutoff of 420 eV. r²SCAN+rVV10's points didn't give its barriers, so it had a search of its own, from those paths.", "search": "The learned potential PET-OMat-S v1.0.0, corrected to this case's 109 r²SCAN+rVV10 points, proposed the structures. From 6 unlike places it found 11 sites and traced 12 paths between sites, and 6 exchanges with one surface atom, of which DFT followed the lowest if it came within about 0.6 eV of the hops. Every energy here is DFT's, but which sites a saddle joins, and the stability of each point in other directions, rest on that corrected potential. An exchange that DFT didn't follow can still end far below the adatom's lowest site.", "left_out": "The energies have no zero-point or thermal part, and no spin–orbit coupling. The cell is neutral, and the surface has no defects but those named."}, "known_errors": ["No measurement on a strained, capped, alloyed or partly covered metal was compared. Against 87 measured barriers on flat faces, mostly of metals, r²SCAN+rVV10's median error is 26% (0.08 eV), more often too high than too low, which misses our mark of 20%. Between cases that share an adatom or a substrate and differ by over 0.1 eV, it has the right order in 169 of 186 pairs, with a mean error of 47% of the mean difference. The measurements have errors too, and those of different laboratories sometimes differ severalfold. On the 67 that all three have, the median errors are 25% in r²SCAN+rVV10, 26% in PBEsol and 19% in RPBE.", "Against 26 measured adsorption energies of metal atoms, nearly all on metals, r²SCAN+rVV10's median error is 26% (0.53 eV; always guessing the measured median gives 15%), and it binds too strongly in 21. That misses our mark of 10%.", "A harder search from other starts, begun on another potential, was made for 24 random cases of this sort. It changed none of 31 barriers by over 0.03 eV, and 2 more had a value in only one of the searches. Rearranged structures are only met by chance, and it met one over 0.1 eV below the usual search's lowest in 1 of those cases. In one its lowest site was 1.6 eV (20%) higher.", "In 15 random cases on flat metals, two more layers with a finer k-mesh and more vacuum changed barriers by a mean of 0.01 eV (2% of their mean size) and at most 0.03 eV, and adsorption energies by a mean of 0.04 eV (1% or less of their mean size) and at most 0.14 eV. In 1 case the larger cell gave no barrier. In one more the two cells' lowest sites were unlike structures, 2.8 eV apart.", "In 11 random cases on flat metals, a wider cell changed barriers by a mean of 0.01 eV (3% of their mean size) and at most 0.07 eV, and adsorption energies by a mean of 0.04 eV (1% of their mean size) and at most 0.11 eV. In one more the two cells' lowest sites were unlike structures, 1.1 eV apart."], "meanings": "An adsorption energy is from the clean slab and the free atom, and is negative where the atom binds. A barrier for hopping is the highest saddle on the lowest route that was found from the adatom's lowest site to a copy of it, less that site's energy. A structure counts as rearranged, and not as a site, if an atom of the slab has left its place, or if the adatom lies over 2 Å below where it would touch the slab from above (by covalent radii).", "doubts": ["Some of these results are doubtful; see the notes after them."], "energies_eV": {"barrier for hopping, in the easiest direction": {"r²SCAN+rVV10": 0.268, "PBEsol": 0.328, "RPBE": 0.26}, "adsorption energy": {"r²SCAN+rVV10": -3.999, "PBEsol": -4.603, "RPBE": -3.405}}, "agreement_between_methods": ["The barrier for hopping spans 0.068 eV among these 3 methods, or 24% of their mean size.", "The adsorption energy spans 1.198 eV among these 3 methods, or 30% of their mean size.", "They agree on the sign of each energy that more than one of them gives."], "rates_per_second": {"about": "At 25, 100, 250 and 400 °C, for crossing one copy of that saddle from the site that its barrier counts from, by transition-state theory with no tunnelling or recrossing. The prefactors haven't been checked against measurements, and an error of 0.1 eV in a barrier changes a rate 49-fold at 25 °C and 5.6-fold at 400 °C.", "hopping, in the easiest direction": {"prefactor": "6.2e12, 7.8e12, 1.1e13, 1.4e13 (assumed to be kT/h, so these rates may be tenfold off or more)", "r²SCAN+rVV10": "1.8e8, 1.9e9, 2.9e10, 1.4e11", "PBEsol": "1.8e7, 2.9e8, 7.5e9, 4.9e10", "RPBE": "2.5e8, 2.4e9, 3.4e10, 1.6e11", "fastest_over_slowest": "14, 8.3, 4.5, 3.2"}}, "routes_in_r²SCAN+rVV10": {"barrier for hopping, in the easiest direction": "Routes of this height span the whole plane. On the corrected potential one of them has 3 moves, of 1.5, 0.7 and 0.7 Å, and advances by (1.3, 2.2) Å. At its highest saddle it is mostly the surface's atoms that move."}, "sites_and_saddles_in_r²SCAN+rVV10": {"lowest site": {"nearest_neighbours_A": "1 Ir at 2.44, 1 Ir at 2.48, 1 Ir at 2.62, 1 Ir at 2.64", "height_over_the_clean_slab's_outermost_atom_A": 1.93, "most_displaced_atom_of_the_slab": "Ir, by 0.87 Å", "adatom's_Bader_charge_e": 0.57, "adatom's_Hirshfeld_moment_muB": 2.23, "cell's_moment_muB": 2.62, "atoms_around_the_adatom_A": "Co 0.00 0.00 0.00; Ir 0.29 1.28 -2.06; Ir -1.00 -0.94 -2.07; Ir -2.09 1.17 -1.07; Ir 1.66 -0.99 -1.80; Ir -0.84 3.37 -1.13; Ir -3.37 -1.01 -1.14; Ir 2.93 1.19 -1.97; Ir 0.40 -3.18 -1.97"}, "saddle of the hop": {"energy_over_the_lowest_site_eV": 0.268, "nearest_neighbours_A": "1 Ir at 2.42, 1 Ir at 2.55, 1 Ir at 2.56, 1 Ir at 2.57", "height_over_the_clean_slab's_outermost_atom_A": 2.02, "most_displaced_atom_of_the_slab": "Ir, by 0.86 Å", "adatom's_Bader_charge_e": 0.55, "adatom's_Hirshfeld_moment_muB": 2.25, "cell's_moment_muB": 2.99, "adatom's_rough_share_of_the_motion_along_the_path": 0.03, "atoms_around_the_adatom_A": "Co 0.00 0.00 0.00; Ir -0.81 -0.92 -2.09; Ir 0.57 1.24 -2.15; Ir -1.85 1.26 -1.23; Ir 1.82 -0.94 -1.55; Ir -3.17 -1.05 -1.17; Ir 0.61 -3.12 -2.07; Ir -0.62 3.43 -1.77; Ir 3.14 1.18 -2.12"}, "other site 1": {"energy_over_the_lowest_site_eV": 0.073, "nearest_neighbours_A": "2 Ir at 2.40, 1 Ir at 2.49", "height_over_the_clean_slab's_outermost_atom_A": 2.47, "most_displaced_atom_of_the_slab": "Ir, by 0.84 Å", "adatom's_Bader_charge_e": 0.52, "adatom's_Hirshfeld_moment_muB": 2.18, "cell's_moment_muB": 2.63, "atoms_around_the_adatom_A": "Co 0.00 0.00 0.00; Ir 1.29 1.19 -1.63; Ir -1.30 1.19 -1.63; Ir 0.00 -1.01 -2.28; Ir 2.50 -0.86 -2.55; Ir -2.51 -0.86 -2.55; Ir 0.00 3.20 -2.54"}, "other site 2": {"energy_over_the_lowest_site_eV": 0.075, "nearest_neighbours_A": "1 Ir at 2.41, 1 Ir at 2.42, 1 Ir at 2.52", "height_over_the_clean_slab's_outermost_atom_A": 2.36, "most_displaced_atom_of_the_slab": "Ir, by 0.83 Å", "adatom's_Bader_charge_e": 0.53, "adatom's_Hirshfeld_moment_muB": 2.2, "cell's_moment_muB": 2.98, "atoms_around_the_adatom_A": "Co 0.00 0.00 0.00; Ir -0.53 1.79 -1.53; Ir -1.82 -0.45 -1.53; Ir 0.63 -0.37 -2.41; Ir 1.85 1.84 -2.46; Ir -0.67 -2.53 -2.46; Ir 3.23 -0.41 -2.40; Ir 1.97 -2.60 -2.40; Ir -2.95 1.70 -2.37"}, "other site 3": {"energy_over_the_lowest_site_eV": 0.135, "nearest_neighbours_A": "1 Ir at 2.43, 1 Ir at 2.51, 1 Ir at 2.55, 1 Ir at 2.56", "height_over_the_clean_slab's_outermost_atom_A": 1.98, "most_displaced_atom_of_the_slab": "Ir, by 1.18 Å, with its neighbours 1 Ir at 2.53, 1 Ir at 2.58, 1 Ir at 2.59, 1 Ir at 2.60, 1 Ir at 2.66, 1 Ir at 2.67 Å", "adatom's_Bader_charge_e": 0.55, "adatom's_Hirshfeld_moment_muB": 2.22, "cell's_moment_muB": 2.51, "atoms_around_the_adatom_A": "Co 0.00 0.00 0.00; Ir 1.15 0.17 -2.14; Ir -0.39 2.07 -1.37; Ir -1.55 -0.09 -2.03; Ir -0.25 -2.17 -1.34; Ir 2.21 2.05 -0.80; Ir 2.20 -2.22 -2.13; Ir 3.52 -0.17 -1.49; Ir -2.96 2.09 -1.92; Ir -2.73 -2.35 -2.04"}}, "in_the_other_searches": {"PBEsol": {"lowest site": {"place": "an hcp hollow (above an atom of the second layer)", "nearest_neighbours_A": "3 Ir at 2.33", "size_of_the_adatom's_moment_muB": 1.73}, "saddle of the easiest hop": {"place": "0.3 Å from a bridge", "nearest_neighbours_A": "2 Ir at 2.35, 1 Ir at 2.37", "size_of_the_adatom's_moment_muB": 1.83}}, "RPBE": {"lowest site": {"place": "an hcp hollow (above an atom of the second layer)", "nearest_neighbours_A": "3 Ir at 2.38", "size_of_the_adatom's_moment_muB": 1.89}, "saddle of the easiest hop": {"place": "a bridge", "nearest_neighbours_A": "2 Ir at 2.38, 1 Ir at 2.59, 1 Ir at 2.78", "size_of_the_adatom's_moment_muB": 2.0}}}, "clean_surface": {"work_function_eV": {"r²SCAN+rVV10": 5.76, "PBEsol": 5.72, "RPBE": 5.53}, "top_layer's_d_band_centre_from_the_Fermi_level_eV": {"r²SCAN+rVV10": {"Ir": -2.49}}}, "free_atom": {"moment_muB": {"r²SCAN+rVV10": 3.0, "PBEsol": 3.0, "RPBE": 3.0}}, "notes_on_the_results": {"doubts": ["At the lowest site an atom far from the adatom has moved by 0.8 Å, so its energy probably depends on the cell's size."]}, "run_times": ["r²SCAN+rVV10 relaxation of a bulk metal in the DFT code (1 atoms): 8 s on 8 vCPUs (AMD EPYC).", "r²SCAN+rVV10 relaxation of a clean slab (64 atoms): 889 s on 16 vCPUs (AMD EPYC).", "search for sites and paths on the learned potential PET-OMat-S v1.0.0 (65 atoms): 2,930 s on 8 vCPUs (Intel Xeon).", "r²SCAN+rVV10 single points that steer the search in the DFT code, 34 runs (65 atoms): 277 to 1,677 s each on 16 vCPUs (AMD EPYC, AMD EPYC 9755, Intel Xeon, Intel Xeon 6975P-C).", "search for sites and paths on the learned potential PET-OMat-S v1.0.0, corrected to the DFT points so far, 5 runs (65 atoms): 187 to 2,271 s each on 16 vCPUs (AMD EPYC, Intel Xeon).", "r²SCAN+rVV10 points that settle a minimum, and its search for lower states, in the DFT code, 4 runs (65 atoms): 1,530 to 5,272 s each on 16 vCPUs (AMD EPYC, Intel Xeon).", "r²SCAN+rVV10 points that settle a saddle, and its search for lower states, in the DFT code, 3 runs (65 atoms): 2,123 to 2,502 s each on 16 vCPUs (Intel Xeon, Intel Xeon 6975P-C).", "search for sites and paths on the learned potential PET-OMat-S v1.0.0, corrected to the DFT points so far, 13 runs (65 atoms): 111 to 1,099 s each on 8 vCPUs (AMD EPYC, Intel Xeon).", "r²SCAN+rVV10 single point of a clean slab, with the search for lower states, in the DFT code (64 atoms): 807 s on 16 vCPUs (AMD EPYC).", "r²SCAN+rVV10 states of a free atom in the DFT code (1 atoms): 275 s on 8 vCPUs (AMD EPYC).", "PBEsol relaxation of a bulk metal in the DFT code (1 atoms): 7 s on 8 vCPUs (AMD EPYC).", "PBEsol relaxation of a clean slab, 2 runs (64 atoms): 15 to 177 s each on 16 vCPUs (AMD EPYC).", "PBEsol single point of a clean slab, with the search for lower states, in the DFT code (64 atoms): 260 s on 16 vCPUs (AMD EPYC).", "PBEsol states of a free atom in the DFT code (1 atoms): 26 s on 8 vCPUs (AMD EPYC).", "PBEsol points that settle a minimum, and its search for lower states, in the DFT code, 3 runs (65 atoms): 434 to 948 s each on 16 vCPUs (AMD EPYC, Intel Xeon).", "PBEsol points that settle a saddle, and its search for lower states, in the DFT code, 8 runs (65 atoms): 290 to 1,260 s each on 16 vCPUs (AMD EPYC, Intel Xeon).", "PBEsol single points that steer the search in the DFT code, 6 runs (65 atoms): 54 to 203 s each on 16 vCPUs (AMD EPYC, AMD EPYC 9755, Intel Xeon).", "RPBE relaxation of a bulk metal in the DFT code (1 atoms): 6 s on 8 vCPUs (AMD EPYC).", "RPBE relaxation of a clean slab, 2 runs (64 atoms): 20 to 181 s each on 16 vCPUs (AMD EPYC).", "RPBE single point of a clean slab, with the search for lower states, in the DFT code (64 atoms): 306 s on 16 vCPUs (AMD EPYC).", "RPBE states of a free atom in the DFT code (1 atoms): 30 s on 8 vCPUs (AMD EPYC).", "RPBE points that settle a minimum, and its search for lower states, in the DFT code, 3 runs (65 atoms): 427 to 741 s each on 16 vCPUs (Intel Xeon).", "RPBE points that settle a saddle, and its search for lower states, in the DFT code, 2 runs (65 atoms): 1,204 to 1,828 s each on 16 vCPUs (AMD EPYC, Intel Xeon).", "RPBE single points that steer the search in the DFT code (65 atoms): 243 s on 16 vCPUs (AMD EPYC 9755).", "r²SCAN+rVV10 single points that steer the search in the DFT code (65 atoms): 29 s on one H100.", "r²SCAN+rVV10 points that settle a saddle, and its search for lower states, in the DFT code (65 atoms): 124 s on one H100.", "r²SCAN+rVV10 points that settle a minimum, and its search for lower states, in the DFT code (65 atoms): 59 s on one H100.", "r²SCAN+rVV10 relaxation of a clean slab (64 atoms): 14 s on one H100.", "r²SCAN+rVV10 single point of a clean slab, with the search for lower states, in the DFT code (64 atoms): 32 s on one H100.", "PBEsol relaxation of a clean slab (64 atoms): 21 s on one H100.", "PBEsol single point of a clean slab, with the search for lower states, in the DFT code (64 atoms): 19 s on one H100.", "RPBE relaxation of a clean slab (64 atoms): 10 s on one H100.", "RPBE single point of a clean slab, with the search for lower states, in the DFT code (64 atoms): 31 s on one H100."]}